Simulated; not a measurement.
{"formula": "CsMnAs", "space_group": "P4/nmm", "property": "magnetic ordering temperature, exchange couplings and magnons", "method": {"name": "r²SCAN linear response, with a classical Monte Carlo", "program": "Our DFT code and UppASD 6.0.2"}, "notes": ["The spins are turned slightly, with all the electrons free to relax, and the energy is mapped on E = −Σ J e·e over pairs of unit vectors, so a positive J favours parallel spins.", "The magnons are from linear spin-wave theory without anisotropy.", "The Curie–Weiss temperature is much rougher than an ordering temperature, and can have the wrong sign where couplings compete.", "A coupling's neighbours are the number of such pairs that an atom of its first site has, on average.", "With the same couplings, quantum spins S would have mean-field and Curie–Weiss temperatures (S + 1)/S times as large as these classical ones.", "The remaining notes are on the crystal's structure and ground state.", "Without a U, the gap in r²SCAN+rVV10 of a compound with moments on an open d shell can be several times too narrow.", "r²SCAN+rVV10 can choose the wrong magnetic order, or give one to a crystal that really has none."], "caution": "Some of these results are doubtful; see the notes after them.", "values": {"neel_temperature_K": 318, "mean_field_temperature_K": 906, "curie_weiss_temperature_K": -1680, "model_keeps_the_order": true, "magnon_bandwidth_meV": 101, "fastest_magnon_speed_km_per_s": 31, "slowest_magnon_speed_km_per_s": 9.5, "mean_spins_with_what_they_induce_μB": {"Mn": 4.66}, "chief_couplings": [{"pair": "Mn–Mn", "distance_Å": 3.1, "neighbours": 4, "spins": "opposed", "J_meV": -82.7}, {"pair": "Mn–Mn", "distance_Å": 4.39, "neighbours": 4, "spins": "parallel", "J_meV": -24.5}, {"pair": "Mn–Mn", "distance_Å": 8.78, "neighbours": 2, "spins": "opposed", "J_meV": -0.6}, {"pair": "Mn–Mn", "distance_Å": 8.78, "neighbours": 4, "spins": "parallel", "J_meV": -0.2}]}, "structure": {"origin_choice": 2, "cell": {"a": 4.389, "c": 8.779}, "sites": [["Cs", "2c", 0.25, 0.25, 0.3537], ["Mn", "2a", 0.75, 0.25, 0], ["As", "2c", 0.25, 0.25, 0.8413]], "relaxed_in": "r²SCAN+rVV10", "starting_structure": "a calculated one from the Materials Project"}, "ground_state": {"method": "r²SCAN+rVV10", "program": "our DFT code", "energy_above_hull_meV_per_atom": 0, "magnetic_order": "antiferromagnetic"}, "repeats": [{"of": "the spins' linear response", "report": ["Exchange couplings from the energies of collinear orders, by VASP with r²SCAN, with the relaxed crystal held. 14 runs were made, in cells of up to 24 atoms. The k-meshes have 12 to 36 points.", "They are fitted to E = −Σ J e·e over pairs of unit vectors, so a positive J favours parallel spins. There are 5 couplings, out to 8.8 Å, which take in those of longer bonds. Of those, 1 is too small to tell from none, and taken as none. The fit misses the energies by 0.97 meV per spin, over a range of 380. The spins are Mn 4.9 μB, by the orders' net moments.", "The chief couplings in meV, each with the first atom's number of such neighbours and how their spins lie: Mn–Mn −94.7 (4 at 3.10 Å, opposed), −24.1 (4 at 4.39 Å, parallel), −1.2 (4 at 6.21 Å, parallel), −1.0 (2 at 8.78 Å, opposed).", "All of one atom's couplings add up to: Mn +280 meV. In such a sum each counts as positive where it favours this order. In the model, parallel spins lie 381 meV per spin above this order, with the structure held. A ground state's lead needn't agree, since there parallel spins relax a structure of their own.", "In the model this order is stable against every small turn, so no spiral, canting or other order lies lower.", "In a classical Monte Carlo (UppASD) it orders at 429 K, against 1080 K in mean field. In one direction its order has next to no stiffness, since its layers are hardly coupled or since couplings cancel, and a lone layer of such spins never quite orders. So the Monte Carlo's figure is only an estimate: the temperature at which the order spreads across the finite sample that was simulated, or across one of its layers. The real temperature would depend on the anisotropy, which is left out. The Curie–Weiss temperature is −1860 K.", "Magnons, by UppASD's linear spin-wave theory without anisotropy: their band is 112 meV wide, and long waves travel at 34 km/s in the fastest direction and 15 in the slowest."], "run_times": {"this_calculation": ["UppASD, classical Heisenberg Monte Carlo temperature scan with the model's ground state and spin waves (4 spins and 28 couplings per cell, supercells of some thousands of spins): 42 s on 16 vCPUs (AMD EPYC)."]}}], "notes_on_the_results": {"notes": ["In this calculation it is an insulator.", "All of one atom's couplings add up to: Mn +234 meV. In such a sum each counts as positive where it favours this order. The model fades them out between 7 and 14 Å, and each sum is of the faded ones, though the chief couplings are given whole. In the model, parallel spins lie 334 meV per spin above this order, with the structure held.", "In the model this order is stable against every small turn, so no spiral, canting or other order lies lower.", "In one direction its order has next to no stiffness, since its layers or chains are hardly coupled or since couplings cancel, and a lone layer or chain of such spins never quite orders. So the Monte Carlo's figure is only an estimate: the temperature at which the order spreads across the finite sample that was simulated, or across one of its layers. Whether and where the real crystal orders would depend on its anisotropy and on quantum fluctuations, which are left out.", "The response is on a k-mesh of 50 points, with a smearing of 0.05 eV.", "For Cr, Mn, Fe and Ni, r²SCAN's couplings are usually too strong (judging by Alaei et al., arXiv:2504.15764). Classical spins order too low, which partly hides that in the temperature.", "The remaining notes are on the crystal's structure and ground state.", "The crystal's relaxation moved far from the starting structure."]}, "run_times": {"this_property": ["Our DFT code, r²SCAN single point (12 atoms, 50 k-points, spin-polarised, light settings): 14 s on 4 vCPUs (AMD EPYC).", "Our DFT code, r²SCAN single point with exchange couplings (12 atoms, 50 k-points, spin-polarised): 1.9 min on 16 vCPUs (Intel Xeon).", "UppASD, classical Heisenberg Monte Carlo temperature scan with the model's ground state and spin waves (4 spins and 284 couplings per cell, supercells of some thousands of spins): 7.9 min on 2 vCPUs (AMD EPYC).", "Together these used 48 vCPU-minutes."]}}